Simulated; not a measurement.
{"material": "amorphous Si₃₇B₃₅Al₂₈ oxide", "nominal_atomic_percent": {"Al": 10.43, "B": 13.04, "O": 62.76, "Si": 13.78}, "how_its_cells_were_made": "The learned potential PET-MAD-S 1.6 cooled 6 melts of about 102 atoms (starting temperature 4200 to 4400 K) at 120 K/ps, with its pressure corrected to DFT's, to 45% of their starting temperature, and then to 300 K in a few ps. VASP, in r²SCAN+rVV10 without spin, then relaxed each glass's atoms and volume at 0 K. Springs kept the hot anions from pairing. So fast a quench leaves more disorder than a real glass has, and the composition may really crystallise or unmix.", "cell": "Number 6 of 6. One cell's values scatter about the glass's.", "atoms_in_the_cell": {"Al": 11, "B": 13, "O": 64, "Si": 14}, "structure": {"method": "A learned potential's quench, last relaxed in r²SCAN+rVV10 by our DFT code.", "cubic_cell_side_angstrom": 10.996, "positions_angstrom": {"Al": [[0.94, 8.8, 3.85], [8.32, 8.92, 1.79], [5.7, 8.59, 2.15], [6.87, 6.24, 2.87], [6.66, 0.77, 6.66], [3.61, 10.12, 3.32], [8.92, 8.27, 7.88], [7.65, 4.36, 9.75], [10.39, 3.46, 8.21], [4.9, 1.72, 9.11], [2.13, 0.88, 8.35]], "B": [[10.83, 6.59, 5.26], [5.93, 4.52, 4.66], [8.87, 10.8, 3.63], [10.82, 2.65, 1.63], [5.58, 10.77, 4.48], [2.88, 3.54, 7.48], [6.95, 4.61, 7.12], [5.09, 3.25, 6.7], [1.91, 2.79, 4.45], [9.36, 8.7, 5.25], [4.06, 3.21, 3.39], [7.47, 3.77, 1.47], [1.32, 4.75, 5.95]], "O": [[8.68, 5.69, 10.09], [9.85, 9.74, 7.92], [3.88, 0.24, 8.82], [9.11, 1.1, 4.01], [3.2, 6.87, 0.56], [1.73, 4.22, 7.18], [3.61, 3.16, 2.11], [1.38, 4.01, 4.82], [9.31, 0.72, 9.55], [2.23, 3.79, 10.89], [7.64, 5.02, 2.01], [6.61, 0.44, 4.95], [10.16, 9.53, 10.51], [8.08, 5.16, 6.7], [10.73, 8.0, 4.95], [9.79, 5.83, 4.87], [1.12, 1.75, 4.14], [5.09, 9.04, 9.51], [7.65, 2.64, 2.28], [2.17, 0.39, 6.64], [5.75, 6.8, 10.42], [2.46, 9.39, 4.69], [6.4, 5.73, 4.46], [3.04, 2.49, 8.31], [0.61, 2.49, 9.06], [3.29, 2.73, 4.4], [0.93, 10.92, 9.13], [10.72, 3.39, 0.48], [0.45, 10.32, 3.19], [8.16, 1.36, 7.21], [10.17, 3.12, 2.72], [3.83, 8.9, 2.0], [1.73, 7.6, 2.86], [2.77, 0.39, 2.58], [6.64, 1.49, 9.34], [3.69, 9.26, 7.11], [9.9, 8.23, 1.68], [8.34, 10.51, 2.43], [10.01, 6.94, 8.21], [9.19, 9.81, 4.54], [1.44, 8.86, 0.67], [0.57, 1.51, 1.62], [8.44, 3.56, 4.63], [8.78, 3.15, 8.95], [6.01, 10.38, 7.44], [4.62, 4.71, 0.32], [6.5, 4.46, 8.36], [5.34, 6.75, 1.98], [7.28, 7.96, 2.88], [6.13, 3.98, 6.03], [7.62, 8.26, 9.07], [8.6, 8.14, 6.15], [5.28, 3.75, 3.75], [5.46, 9.99, 3.34], [4.0, 4.02, 6.83], [0.95, 6.09, 5.86], [10.27, 3.81, 6.55], [4.33, 2.21, 10.67], [10.99, 6.96, 10.7], [4.27, 10.91, 5.02], [0.05, 4.78, 9.35], [5.35, 2.02, 7.16], [6.77, 8.9, 0.62], [7.15, 3.59, 0.18]], "Si": [[2.51, 8.0, 1.5], [10.88, 8.41, 0.41], [1.22, 0.7, 2.88], [8.16, 1.58, 8.82], [0.78, 3.55, 10.28], [10.11, 6.18, 9.6], [6.41, 8.27, 10.08], [8.81, 2.56, 3.39], [3.05, 10.24, 5.99], [4.71, 6.27, 0.54], [10.38, 10.51, 9.21], [4.7, 9.92, 8.23], [3.71, 3.4, 0.5], [9.17, 4.54, 5.65]]}}, "density": {"method": "The volume that VASP's r²SCAN+rVV10 gave after the learned potential's quench.", "known_error": "It was 4% from the measured density (root mean square) in 45 oxide glasses and dense films.", "g_per_cm3": 2.32}, "thermal_conductivity": {"method": "Calculated by the harmonic theory of Allen and Feldman, in r²SCAN+rVV10 without spin, by our plane-wave PAW DFT code. That relaxed the cell's atoms again at its volume, to 0.003 eV/Å, and found its force constants by perturbation theory, at 500 eV and Γ. They were interpolated to 4×4×4 wavevectors, with the long-ranged forces of the Born charges. A mode's diffusivity sums its couplings to the others by the heat flux, and we gave that sum's delta function a Gaussian's standard deviation of 1.6 meV, which is four spacings of the lower half of the modes. The modes have Bose–Einstein statistics, and the structure is frozen at every temperature. Anharmonicity, the long free paths of sound waves, any electrons' heat and a film's interfaces are left out.", "known_error": "It usually reads low, and it failed its check on films. For about 55 bulk oxide glasses at room temperature, it gave a median 0.8 of the measured value, and 0.65 to 1.1 for eight in ten. About a quarter of those were measured as diffusivities, which we multiplied by our own heat capacities. For 19 oxide and nitride films the median was 0.8 too, but that range was 0.5 to 1.6, and it predicted the changes between one laboratory's films no better than assuming none. In–Zn and In–Ga–Zn oxides read 0.45 to 0.75, and no oxide of Hf or Zr could be checked. Other temperatures are nearly unchecked, and the cold values can be much lower still, as Si₃N₄'s was at 100 K.", "cautions": ["Some of these results are doubtful; see the notes after them."], "at_300_k_w_per_m_k": 0.828, "along_x_y_and_z_at_300_k_w_per_m_k": [0.838, 0.794, 0.854], "by_temperature_w_per_m_k": {"100 K": 0.402, "150 K": 0.562, "200 K": 0.678, "250 K": 0.763, "300 K": 0.828, "400 K": 0.918, "500 K": 0.975, "600 K": 1.01}, "notes_on_the_results": {"cautions": ["In this cell, some interpolated modes away from Γ are imaginary, and are left out."]}}, "dielectric_response": {"method": "Perturbation theory in r²SCAN+rVV10 by our DFT code, on a shifted 2×2×2 mesh, with the ions' part from the harmonic modes at Γ. One soft mode can dominate that part in a cell.", "known_error": "These weren't themselves checked against measurements. In 356 oxide cells both constants were a median 2% above those of a method in VASP, whose static constant erred by about 25% against measured oxides. That one was 1.6 to 1.8 times too high for five of nine films with much La or Zr, and only 0.4 to 0.6 of the four highest measured constants, those of Nb₂O₅, SrTa₂O₆, LaLuO₃ and a bismuth borate.", "electronic_dielectric_constant": 2.3, "static_dielectric_constant": 5.04, "mean_born_charges_e": {"Al": 2.7, "B": 2.25, "O": -1.61, "Si": 3.15}}, "run_times": ["r²SCAN+rVV10 relaxation, perturbation theory with a field and Allen–Feldman sums in our DFT code (102 atoms): 379 s on 16 vCPUs (AMD EPYC)."]}